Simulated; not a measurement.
{"series": "dissociative adsorption, as the reaction changes (crystal: 4H-SiC; face: (0001) with bilayer steps; cover of the other sites: H; at an atom of a step's edge and a top atom bonded to it (bare C and bare Si))", "what_changes": "the reaction", "about": "These values are gathered from the members' own records, and the series may have further members that aren't given here. A pair of members is compared in the methods that have both. The methods disagree on it if two put it in opposite orders, each by more than any stated margin, and it's otherwise too close to tell if one is within that margin. Signs are counted likewise. A percentage is null where the mean size is within the margin. Agreement between methods doesn't show that they're right.", "quantities": [{"quantity": "the barrier from the lowest earlier minimum on the surface to the saddle, in eV", "methods_and_checks": [{"for": ["Al(CH₃)₃(g) → Al(CH₃)₂* + CH₃*", "AlCl₃(g) → AlCl₂* + Cl*", "B(CH₃)₃(g) → B(CH₃)₂* + CH₃*", "BH₃(g) → BH₂* + H*", "C₃H₈(g) → CH(CH₃)₂* + H*", "GeH₄(g) → GeH₃* + H*", "H₂O(g) → OH* + H*", "NH₃(g) → NH₂* + H*", "PH₃(g) → PH₂* + H*", "SiCl₃CH₃(g) → SiCl₂CH₃* + Cl*", "SiCl₄(g) → SiCl₃* + Cl*", "SiF₄(g) → SiF₃* + F*", "SiHCl₃(g) → SiCl₃* + H*", "SiHCl₃(g) → SiHCl₂* + Cl*", "SiH₂Cl₂(g) → SiHCl₂* + H*", "SiH₂Cl₂(g) → SiH₂Cl* + Cl*", "SiH₃CH₃(g) → SiH₂CH₃* + H*", "SiH₃Cl(g) → SiH₃* + Cl*", "SiH₄(g) → SiH₃* + H*", "Si₂H₆(g) → SiH₃* + SiH₃*"], "about": "Plane-wave PAW DFT on slabs in the DFT code, with no zero-point terms. A learned potential proposed the structures, r²SCAN+rVV10 converged them, and any other method is a single point on those. This sort of step missed our check against measurements. Against 3 measured activation energies of hydrides' and HCl's sticking on Si(001) and Ge(001), with zero-point terms added and the lowest of our mechanisms for each, r²SCAN+rVV10 was off by 0.33 eV on average (98% of their mean size), and too low in each. On the same structures the error was 0.26 eV (77%) in HSE06-D3(BJ), 0.21 eV (62%) in rev-vdW-DF2, 0.19 eV (57%) in RPBE. An apparent activation energy of sticking is only a rough measure of the saddle's energy from the gas. RPBE has no dispersion term, so can put a state that dispersion binds, as it does a large adsorbed molecule, far too high. The methods' agreement is therefore also counted without it."}, {"for": ["CH₃Cl(g) → CH₃* + Cl*"], "about": "Plane-wave PAW DFT on slabs in the DFT code, with no zero-point terms. A learned potential proposed the structures, r²SCAN+rVV10 converged them, and any other method is a single point on those. This sort of step missed our check against measurements. Against 3 measured activation energies of hydrides' and HCl's sticking on Si(001) and Ge(001), with zero-point terms added and the lowest of our mechanisms for each, r²SCAN+rVV10 was off by 0.33 eV on average (98% of their mean size), and too low in each. On the same structures the error was 0.26 eV (77%) in HSE06-D3(BJ), 0.21 eV (62%) in rev-vdW-DF2, 0.19 eV (57%) in RPBE. An apparent activation energy of sticking is only a rough measure of the saddle's energy from the gas. RPBE has no dispersion term, so can put a state that dispersion binds, as it does a large adsorbed molecule, far too high. The methods' agreement is therefore also counted without it. A value “on a cluster” is a hybrid's on the slab, corrected to the named method on a cluster that is cut from it, and so isn't independent of that hybrid's."}], "members": [{"member": "Al(CH₃)₃(g) → Al(CH₃)₂* + CH₃*", "note": "A path with no barrier was found."}, {"member": "AlCl₃(g) → AlCl₂* + Cl*", "note": "No saddle was found, and the barrier is unknown."}, {"member": "B(CH₃)₃(g) → B(CH₃)₂* + CH₃*", "r²SCAN+rVV10": 0.1, "HSE06-D3(BJ)": 0.04, "rev-vdW-DF2": 0.1, "RPBE": 0.35, "ωB97M-V": 0.11}, {"member": "BH₃(g) → BH₂* + H*", "note": "A path with no barrier was found."}, {"member": "CH₃Cl(g) → CH₃* + Cl*", "r²SCAN+rVV10": 0.78, "HSE06-D3(BJ)": 1.04, "rev-vdW-DF2": 0.73, "RPBE": 0.74}, {"member": "C₃H₈(g) → CH(CH₃)₂* + H*", "r²SCAN+rVV10": 1.16, "HSE06-D3(BJ)": 1.14, "rev-vdW-DF2": 1.17, "RPBE": 1.43, "ωB97M-V": 1.27}, {"member": "GeH₄(g) → GeH₃* + H*", "note": "Its reaction energy is for the product in which GeH₃ goes to the Si atom and H to the C atom, and its other values are for a path on which GeH₃ goes to the C atom and H to the Si atom.", "r²SCAN+rVV10": 0.31, "HSE06-D3(BJ)": 0.23, "rev-vdW-DF2": 0.3, "RPBE": 0.39, "ωB97M-V": 0.31}, {"member": "H₂O(g) → OH* + H*", "r²SCAN+rVV10": 0.29, "HSE06-D3(BJ)": 0.3, "rev-vdW-DF2": 0.26, "RPBE": 0.26, "ωB97M-V": 0.37}, {"member": "NH₃(g) → NH₂* + H*", "r²SCAN+rVV10": 0.72, "HSE06-D3(BJ)": 0.74, "rev-vdW-DF2": 0.68, "RPBE": 0.69, "ωB97M-V": 0.84}, {"member": "PH₃(g) → PH₂* + H*", "r²SCAN+rVV10": 0.69, "HSE06-D3(BJ)": 0.7, "rev-vdW-DF2": 0.63, "RPBE": 0.65, "ωB97M-V": 0.87}, {"member": "SiCl₃CH₃(g) → SiCl₂CH₃* + Cl*", "r²SCAN+rVV10": 0.38, "HSE06-D3(BJ)": 0.3, "rev-vdW-DF2": 0.34, "RPBE": 0.63, "ωB97M-V": 0.41}, {"member": "SiCl₄(g) → SiCl₃* + Cl*", "note": "No path was found."}, {"member": "SiF₄(g) → SiF₃* + F*", "r²SCAN+rVV10": 0.08, "HSE06-D3(BJ)": 0.07, "rev-vdW-DF2": 0.12, "RPBE": 0.3, "ωB97M-V": 0.05}, {"member": "SiHCl₃(g) → SiCl₃* + H*", "note": "No path was found."}, {"member": "SiHCl₃(g) → SiHCl₂* + Cl*", "note": "A path with no barrier was found."}, {"member": "SiH₂Cl₂(g) → SiHCl₂* + H*", "note": "Its reaction energy is for the product in which SiHCl₂ goes to the Si atom and H to the C atom, and its other values are for a path on which SiHCl₂ goes to the C atom and H to the Si atom.", "r²SCAN+rVV10": 0.3, "HSE06-D3(BJ)": 0.27, "rev-vdW-DF2": 0.32, "RPBE": 0.24, "ωB97M-V": 0.42}, {"member": "SiH₂Cl₂(g) → SiH₂Cl* + Cl*", "note": "A path with no barrier was found."}, {"member": "SiH₃CH₃(g) → SiH₂CH₃* + H*", "note": "Its reaction energy is for the product in which SiH₂CH₃ goes to the Si atom and H to the C atom, and its other values are for a path on which SiH₂CH₃ goes to the C atom and H to the Si atom.", "r²SCAN+rVV10": 0.27, "HSE06-D3(BJ)": 0.2, "rev-vdW-DF2": 0.27, "RPBE": 0.28, "ωB97M-V": 0.27}, {"member": "SiH₃Cl(g) → SiH₃* + Cl*", "note": "A path with no barrier was found."}, {"member": "SiH₄(g) → SiH₃* + H*", "note": "Its reaction energy is for the product in which SiH₃ goes to the Si atom and H to the C atom, and its other values are for a path on which SiH₃ goes to the C atom and H to the Si atom.", "r²SCAN+rVV10": 0.17, "HSE06-D3(BJ)": 0.09, "rev-vdW-DF2": 0.19, "RPBE": 0.27, "ωB97M-V": 0.18}, {"member": "Si₂H₆(g) → SiH₃* + SiH₃*", "note": "No path was found."}], "agreement": {"margin": 0.03, "all methods but RPBE": {"on_each_member's_sign": {"agree": 12, "disagree": 0}, "on_each_pair's_order": {"agree": 55, "disagree": 1, "too_close_to_tell": 10}}, "all methods": {"on_each_member's_sign": {"agree": 12, "disagree": 0}, "on_each_pair's_order": {"agree": 44, "disagree": 9, "too_close_to_tell": 13}}, "HSE06-D3(BJ) against r²SCAN+rVV10": {"on_each_member's_sign": {"agree": 12, "disagree": 0}, "on_each_pair's_order": {"agree": 55, "disagree": 0, "too_close_to_tell": 11}, "mean_difference": -0.0108, "mean_absolute_difference_as_percent_of_the_mean_size": 13.9, "mean_absolute_difference_in_changes_between_members_as_percent_of_their_mean_size": 24.1}, "rev-vdW-DF2 against r²SCAN+rVV10": {"on_each_member's_sign": {"agree": 12, "disagree": 0}, "on_each_pair's_order": {"agree": 57, "disagree": 0, "too_close_to_tell": 9}, "mean_difference": -0.0117, "mean_absolute_difference_as_percent_of_the_mean_size": 6.1, "mean_absolute_difference_in_changes_between_members_as_percent_of_their_mean_size": 10.3}, "ωB97M-V against r²SCAN+rVV10": {"on_each_member's_sign": {"agree": 11, "disagree": 0}, "on_each_pair's_order": {"agree": 47, "disagree": 0, "too_close_to_tell": 8}, "mean_difference": 0.0573, "mean_absolute_difference_as_percent_of_the_mean_size": 15.4, "mean_absolute_difference_in_changes_between_members_as_percent_of_their_mean_size": 22.3}, "RPBE against r²SCAN+rVV10": {"on_each_member's_sign": {"agree": 12, "disagree": 0}, "on_each_pair's_order": {"agree": 47, "disagree": 6, "too_close_to_tell": 13}, "mean_difference": 0.0817, "mean_absolute_difference_as_percent_of_the_mean_size": 26.3, "mean_absolute_difference_in_changes_between_members_as_percent_of_their_mean_size": 41.2}}}, {"quantity": "the largest rise on the whole way from the reactants to the products, any desorption included, in eV", "methods_and_checks": [{"for": ["Al(CH₃)₃(g) → Al(CH₃)₂* + CH₃*", "AlCl₃(g) → AlCl₂* + Cl*", "B(CH₃)₃(g) → B(CH₃)₂* + CH₃*", "BH₃(g) → BH₂* + H*", "C₃H₈(g) → CH(CH₃)₂* + H*", "GeH₄(g) → GeH₃* + H*", "H₂O(g) → OH* + H*", "NH₃(g) → NH₂* + H*", "PH₃(g) → PH₂* + H*", "SiCl₃CH₃(g) → SiCl₂CH₃* + Cl*", "SiCl₄(g) → SiCl₃* + Cl*", "SiF₄(g) → SiF₃* + F*", "SiHCl₃(g) → SiCl₃* + H*", "SiHCl₃(g) → SiHCl₂* + Cl*", "SiH₂Cl₂(g) → SiHCl₂* + H*", "SiH₂Cl₂(g) → SiH₂Cl* + Cl*", "SiH₃CH₃(g) → SiH₂CH₃* + H*", "SiH₃Cl(g) → SiH₃* + Cl*", "SiH₄(g) → SiH₃* + H*", "Si₂H₆(g) → SiH₃* + SiH₃*"], "about": "Plane-wave PAW DFT on slabs in the DFT code, with no zero-point terms. A learned potential proposed the structures, r²SCAN+rVV10 converged them, and any other method is a single point on those. This sort of step missed our check against measurements. Against 3 measured activation energies of hydrides' and HCl's sticking on Si(001) and Ge(001), with zero-point terms added and the lowest of our mechanisms for each, r²SCAN+rVV10 was off by 0.33 eV on average (98% of their mean size), and too low in each. On the same structures the error was 0.26 eV (77%) in HSE06-D3(BJ), 0.21 eV (62%) in rev-vdW-DF2, 0.19 eV (57%) in RPBE. An apparent activation energy of sticking is only a rough measure of the saddle's energy from the gas. RPBE has no dispersion term, so can put a state that dispersion binds, as it does a large adsorbed molecule, far too high. The methods' agreement is therefore also counted without it."}, {"for": ["CH₃Cl(g) → CH₃* + Cl*"], "about": "Plane-wave PAW DFT on slabs in the DFT code, with no zero-point terms. A learned potential proposed the structures, r²SCAN+rVV10 converged them, and any other method is a single point on those. This sort of step missed our check against measurements. Against 3 measured activation energies of hydrides' and HCl's sticking on Si(001) and Ge(001), with zero-point terms added and the lowest of our mechanisms for each, r²SCAN+rVV10 was off by 0.33 eV on average (98% of their mean size), and too low in each. On the same structures the error was 0.26 eV (77%) in HSE06-D3(BJ), 0.21 eV (62%) in rev-vdW-DF2, 0.19 eV (57%) in RPBE. An apparent activation energy of sticking is only a rough measure of the saddle's energy from the gas. RPBE has no dispersion term, so can put a state that dispersion binds, as it does a large adsorbed molecule, far too high. The methods' agreement is therefore also counted without it. A value “on a cluster” is a hybrid's on the slab, corrected to the named method on a cluster that is cut from it, and so isn't independent of that hybrid's."}], "members": [{"member": "Al(CH₃)₃(g) → Al(CH₃)₂* + CH₃*", "note": "A path with no barrier was found. The rise from the adsorbed complex is unknown."}, {"member": "AlCl₃(g) → AlCl₂* + Cl*", "note": "No saddle was found, and the barrier is unknown."}, {"member": "B(CH₃)₃(g) → B(CH₃)₂* + CH₃*", "r²SCAN+rVV10": 0.1, "HSE06-D3(BJ)": 0.04, "rev-vdW-DF2": 0.1, "RPBE": 0.63, "ωB97M-V": 0.11}, {"member": "BH₃(g) → BH₂* + H*", "note": "A path with no barrier was found. The rise from the adsorbed complex is unknown."}, {"member": "CH₃Cl(g) → CH₃* + Cl*", "r²SCAN+rVV10": 0.78, "HSE06-D3(BJ)": 1.04, "rev-vdW-DF2": 0.73, "RPBE": 0.74}, {"member": "C₃H₈(g) → CH(CH₃)₂* + H*", "r²SCAN+rVV10": 1.16, "HSE06-D3(BJ)": 1.14, "rev-vdW-DF2": 1.17, "RPBE": 1.6, "ωB97M-V": 1.27}, {"member": "GeH₄(g) → GeH₃* + H*", "note": "Its reaction energy is for the product in which GeH₃ goes to the Si atom and H to the C atom, and its other values are for a path on which GeH₃ goes to the C atom and H to the Si atom.", "r²SCAN+rVV10": 0.31, "HSE06-D3(BJ)": 0.23, "rev-vdW-DF2": 0.3, "RPBE": 0.39, "ωB97M-V": 0.31}, {"member": "H₂O(g) → OH* + H*", "r²SCAN+rVV10": 0.29, "HSE06-D3(BJ)": 0.3, "rev-vdW-DF2": 0.26, "RPBE": 0.26, "ωB97M-V": 0.37}, {"member": "NH₃(g) → NH₂* + H*", "r²SCAN+rVV10": 0.72, "HSE06-D3(BJ)": 0.74, "rev-vdW-DF2": 0.68, "RPBE": 0.69, "ωB97M-V": 0.84}, {"member": "PH₃(g) → PH₂* + H*", "r²SCAN+rVV10": 0.69, "HSE06-D3(BJ)": 0.7, "rev-vdW-DF2": 0.63, "RPBE": 0.65, "ωB97M-V": 0.87}, {"member": "SiCl₃CH₃(g) → SiCl₂CH₃* + Cl*", "r²SCAN+rVV10": 0.38, "HSE06-D3(BJ)": 0.3, "rev-vdW-DF2": 0.34, "RPBE": 0.78, "ωB97M-V": 0.41}, {"member": "SiCl₄(g) → SiCl₃* + Cl*", "note": "No path was found."}, {"member": "SiF₄(g) → SiF₃* + F*", "r²SCAN+rVV10": 0.08, "HSE06-D3(BJ)": 0.07, "rev-vdW-DF2": 0.12, "RPBE": 0.46, "ωB97M-V": 0.05}, {"member": "SiHCl₃(g) → SiCl₃* + H*", "note": "No path was found."}, {"member": "SiHCl₃(g) → SiHCl₂* + Cl*", "note": "A path with no barrier was found. The rise from the adsorbed complex is unknown."}, {"member": "SiH₂Cl₂(g) → SiHCl₂* + H*", "note": "Its reaction energy is for the product in which SiHCl₂ goes to the Si atom and H to the C atom, and its other values are for a path on which SiHCl₂ goes to the C atom and H to the Si atom.", "r²SCAN+rVV10": 0.3, "HSE06-D3(BJ)": 0.27, "rev-vdW-DF2": 0.32, "RPBE": 0.37, "ωB97M-V": 0.42}, {"member": "SiH₂Cl₂(g) → SiH₂Cl* + Cl*", "note": "A path with no barrier was found. The rise from the adsorbed complex is unknown."}, {"member": "SiH₃CH₃(g) → SiH₂CH₃* + H*", "note": "Its reaction energy is for the product in which SiH₂CH₃ goes to the Si atom and H to the C atom, and its other values are for a path on which SiH₂CH₃ goes to the C atom and H to the Si atom.", "r²SCAN+rVV10": 0.27, "HSE06-D3(BJ)": 0.2, "rev-vdW-DF2": 0.27, "RPBE": 0.28, "ωB97M-V": 0.27}, {"member": "SiH₃Cl(g) → SiH₃* + Cl*", "note": "A path with no barrier was found. The rise from the adsorbed complex is unknown."}, {"member": "SiH₄(g) → SiH₃* + H*", "note": "Its reaction energy is for the product in which SiH₃ goes to the Si atom and H to the C atom, and its other values are for a path on which SiH₃ goes to the C atom and H to the Si atom.", "r²SCAN+rVV10": 0.17, "HSE06-D3(BJ)": 0.09, "rev-vdW-DF2": 0.19, "RPBE": 0.27, "ωB97M-V": 0.18}, {"member": "Si₂H₆(g) → SiH₃* + SiH₃*", "note": "No path was found."}], "agreement": {"margin": 0.03, "all methods but RPBE": {"on_each_member's_sign": {"agree": 12, "disagree": 0}, "on_each_pair's_order": {"agree": 55, "disagree": 1, "too_close_to_tell": 10}}, "all methods": {"on_each_member's_sign": {"agree": 12, "disagree": 0}, "on_each_pair's_order": {"agree": 40, "disagree": 14, "too_close_to_tell": 12}}, "HSE06-D3(BJ) against r²SCAN+rVV10": {"on_each_member's_sign": {"agree": 12, "disagree": 0}, "on_each_pair's_order": {"agree": 55, "disagree": 0, "too_close_to_tell": 11}, "mean_difference": -0.0108, "mean_absolute_difference_as_percent_of_the_mean_size": 13.9, "mean_absolute_difference_in_changes_between_members_as_percent_of_their_mean_size": 24.1}, "rev-vdW-DF2 against r²SCAN+rVV10": {"on_each_member's_sign": {"agree": 12, "disagree": 0}, "on_each_pair's_order": {"agree": 57, "disagree": 0, "too_close_to_tell": 9}, "mean_difference": -0.0117, "mean_absolute_difference_as_percent_of_the_mean_size": 6.1, "mean_absolute_difference_in_changes_between_members_as_percent_of_their_mean_size": 10.3}, "ωB97M-V against r²SCAN+rVV10": {"on_each_member's_sign": {"agree": 11, "disagree": 0}, "on_each_pair's_order": {"agree": 47, "disagree": 0, "too_close_to_tell": 8}, "mean_difference": 0.0573, "mean_absolute_difference_as_percent_of_the_mean_size": 15.4, "mean_absolute_difference_in_changes_between_members_as_percent_of_their_mean_size": 22.3}, "RPBE against r²SCAN+rVV10": {"on_each_member's_sign": {"agree": 12, "disagree": 0}, "on_each_pair's_order": {"agree": 43, "disagree": 13, "too_close_to_tell": 10}, "mean_difference": 0.156, "mean_absolute_difference_as_percent_of_the_mean_size": 41.0, "mean_absolute_difference_in_changes_between_members_as_percent_of_their_mean_size": 65.7}}}, {"quantity": "the saddle's energy from the gas, in eV", "methods_and_checks": [{"for": ["Al(CH₃)₃(g) → Al(CH₃)₂* + CH₃*", "AlCl₃(g) → AlCl₂* + Cl*", "B(CH₃)₃(g) → B(CH₃)₂* + CH₃*", "BH₃(g) → BH₂* + H*", "C₃H₈(g) → CH(CH₃)₂* + H*", "GeH₄(g) → GeH₃* + H*", "H₂O(g) → OH* + H*", "NH₃(g) → NH₂* + H*", "PH₃(g) → PH₂* + H*", "SiCl₃CH₃(g) → SiCl₂CH₃* + Cl*", "SiCl₄(g) → SiCl₃* + Cl*", "SiF₄(g) → SiF₃* + F*", "SiHCl₃(g) → SiCl₃* + H*", "SiHCl₃(g) → SiHCl₂* + Cl*", "SiH₂Cl₂(g) → SiHCl₂* + H*", "SiH₂Cl₂(g) → SiH₂Cl* + Cl*", "SiH₃CH₃(g) → SiH₂CH₃* + H*", "SiH₃Cl(g) → SiH₃* + Cl*", "SiH₄(g) → SiH₃* + H*", "Si₂H₆(g) → SiH₃* + SiH₃*"], "about": "Plane-wave PAW DFT on slabs in the DFT code, with no zero-point terms. A learned potential proposed the structures, r²SCAN+rVV10 converged them, and any other method is a single point on those. This sort of step missed our check against measurements. Against 3 measured activation energies of hydrides' and HCl's sticking on Si(001) and Ge(001), with zero-point terms added and the lowest of our mechanisms for each, r²SCAN+rVV10 was off by 0.33 eV on average (98% of their mean size), and too low in each. On the same structures the error was 0.26 eV (77%) in HSE06-D3(BJ), 0.21 eV (62%) in rev-vdW-DF2, 0.19 eV (57%) in RPBE. An apparent activation energy of sticking is only a rough measure of the saddle's energy from the gas. RPBE has no dispersion term, so can put a state that dispersion binds, as it does a large adsorbed molecule, far too high. The methods' agreement is therefore also counted without it."}, {"for": ["CH₃Cl(g) → CH₃* + Cl*"], "about": "Plane-wave PAW DFT on slabs in the DFT code, with no zero-point terms. A learned potential proposed the structures, r²SCAN+rVV10 converged them, and any other method is a single point on those. This sort of step missed our check against measurements. Against 3 measured activation energies of hydrides' and HCl's sticking on Si(001) and Ge(001), with zero-point terms added and the lowest of our mechanisms for each, r²SCAN+rVV10 was off by 0.33 eV on average (98% of their mean size), and too low in each. On the same structures the error was 0.26 eV (77%) in HSE06-D3(BJ), 0.21 eV (62%) in rev-vdW-DF2, 0.19 eV (57%) in RPBE. An apparent activation energy of sticking is only a rough measure of the saddle's energy from the gas. RPBE has no dispersion term, so can put a state that dispersion binds, as it does a large adsorbed molecule, far too high. The methods' agreement is therefore also counted without it. A value “on a cluster” is a hybrid's on the slab, corrected to the named method on a cluster that is cut from it, and so isn't independent of that hybrid's."}], "members": [{"member": "Al(CH₃)₃(g) → Al(CH₃)₂* + CH₃*", "note": "A path with no barrier was found."}, {"member": "AlCl₃(g) → AlCl₂* + Cl*", "note": "No saddle was found, and the barrier is unknown."}, {"member": "B(CH₃)₃(g) → B(CH₃)₂* + CH₃*", "r²SCAN+rVV10": -0.39, "HSE06-D3(BJ)": -0.53, "rev-vdW-DF2": -0.35, "RPBE": 0.63, "ωB97M-V": -0.5}, {"member": "BH₃(g) → BH₂* + H*", "note": "A path with no barrier was found."}, {"member": "CH₃Cl(g) → CH₃* + Cl*", "r²SCAN+rVV10": -0.06, "HSE06-D3(BJ)": 0.15, "rev-vdW-DF2": -0.02, "RPBE": 0.57}, {"member": "C₃H₈(g) → CH(CH₃)₂* + H*", "r²SCAN+rVV10": 0.73, "HSE06-D3(BJ)": 0.66, "rev-vdW-DF2": 0.79, "RPBE": 1.6, "ωB97M-V": 0.82}, {"member": "GeH₄(g) → GeH₃* + H*", "note": "Its reaction energy is for the product in which GeH₃ goes to the Si atom and H to the C atom, and its other values are for a path on which GeH₃ goes to the C atom and H to the Si atom.", "r²SCAN+rVV10": -0.19, "HSE06-D3(BJ)": -0.37, "rev-vdW-DF2": -0.15, "RPBE": 0.36, "ωB97M-V": -0.19}, {"member": "H₂O(g) → OH* + H*", "r²SCAN+rVV10": -1.02, "HSE06-D3(BJ)": -0.99, "rev-vdW-DF2": -0.87, "RPBE": -0.42, "ωB97M-V": -0.96}, {"member": "NH₃(g) → NH₂* + H*", "r²SCAN+rVV10": -1.15, "HSE06-D3(BJ)": -1.16, "rev-vdW-DF2": -1.01, "RPBE": -0.51, "ωB97M-V": -1.06}, {"member": "PH₃(g) → PH₂* + H*", "r²SCAN+rVV10": -0.41, "HSE06-D3(BJ)": -0.54, "rev-vdW-DF2": -0.33, "RPBE": 0.17, "ωB97M-V": -0.19}, {"member": "SiCl₃CH₃(g) → SiCl₂CH₃* + Cl*", "r²SCAN+rVV10": -0.34, "HSE06-D3(BJ)": -0.61, "rev-vdW-DF2": -0.34, "RPBE": 0.78, "ωB97M-V": -0.45}, {"member": "SiCl₄(g) → SiCl₃* + Cl*", "note": "No path was found."}, {"member": "SiF₄(g) → SiF₃* + F*", "r²SCAN+rVV10": -0.28, "HSE06-D3(BJ)": -0.31, "rev-vdW-DF2": -0.16, "RPBE": 0.46, "ωB97M-V": -0.36}, {"member": "SiHCl₃(g) → SiCl₃* + H*", "note": "No path was found."}, {"member": "SiHCl₃(g) → SiHCl₂* + Cl*", "note": "A path with no barrier was found."}, {"member": "SiH₂Cl₂(g) → SiHCl₂* + H*", "note": "Its reaction energy is for the product in which SiHCl₂ goes to the Si atom and H to the C atom, and its other values are for a path on which SiHCl₂ goes to the C atom and H to the Si atom.", "r²SCAN+rVV10": -0.35, "HSE06-D3(BJ)": -0.56, "rev-vdW-DF2": -0.29, "RPBE": 0.37, "ωB97M-V": -0.35}, {"member": "SiH₂Cl₂(g) → SiH₂Cl* + Cl*", "note": "A path with no barrier was found."}, {"member": "SiH₃CH₃(g) → SiH₂CH₃* + H*", "note": "Its reaction energy is for the product in which SiH₂CH₃ goes to the Si atom and H to the C atom, and its other values are for a path on which SiH₂CH₃ goes to the C atom and H to the Si atom.", "r²SCAN+rVV10": -0.4, "HSE06-D3(BJ)": -0.58, "rev-vdW-DF2": -0.33, "RPBE": 0.23, "ωB97M-V": -0.42}, {"member": "SiH₃Cl(g) → SiH₃* + Cl*", "note": "A path with no barrier was found."}, {"member": "SiH₄(g) → SiH₃* + H*", "note": "Its reaction energy is for the product in which SiH₃ goes to the Si atom and H to the C atom, and its other values are for a path on which SiH₃ goes to the C atom and H to the Si atom.", "r²SCAN+rVV10": -0.29, "HSE06-D3(BJ)": -0.47, "rev-vdW-DF2": -0.22, "RPBE": 0.28, "ωB97M-V": -0.31}, {"member": "Si₂H₆(g) → SiH₃* + SiH₃*", "note": "No path was found."}], "agreement": {"margin": 0.03, "all methods but RPBE": {"on_each_member's_sign": {"agree": 11, "disagree": 1}, "on_each_pair's_order": {"agree": 50, "disagree": 8, "too_close_to_tell": 8}}, "all methods": {"on_each_member's_sign": {"agree": 3, "disagree": 9}, "on_each_pair's_order": {"agree": 40, "disagree": 21, "too_close_to_tell": 5}}, "HSE06-D3(BJ) against r²SCAN+rVV10": {"on_each_member's_sign": {"agree": 11, "disagree": 1}, "on_each_pair's_order": {"agree": 54, "disagree": 3, "too_close_to_tell": 9}, "mean_difference": -0.0967, "mean_absolute_difference_as_percent_of_the_mean_size": 29.2, "mean_absolute_difference_in_changes_between_members_as_percent_of_their_mean_size": 30.6}, "rev-vdW-DF2 against r²SCAN+rVV10": {"on_each_member's_sign": {"agree": 11, "disagree": 0, "too_close_to_tell": 1}, "on_each_pair's_order": {"agree": 57, "disagree": 0, "too_close_to_tell": 9}, "mean_difference": 0.0725, "mean_absolute_difference_as_percent_of_the_mean_size": 15.5, "mean_absolute_difference_in_changes_between_members_as_percent_of_their_mean_size": 10.5}, "ωB97M-V against r²SCAN+rVV10": {"on_each_member's_sign": {"agree": 11, "disagree": 0}, "on_each_pair's_order": {"agree": 43, "disagree": 4, "too_close_to_tell": 8}, "mean_difference": 0.0109, "mean_absolute_difference_as_percent_of_the_mean_size": 14.4, "mean_absolute_difference_in_changes_between_members_as_percent_of_their_mean_size": 23.5}, "RPBE against r²SCAN+rVV10": {"on_each_member's_sign": {"agree": 3, "disagree": 9}, "on_each_pair's_order": {"agree": 49, "disagree": 11, "too_close_to_tell": 6}, "mean_difference": 0.723, "mean_absolute_difference_as_percent_of_the_mean_size": 154.5, "mean_absolute_difference_in_changes_between_members_as_percent_of_their_mean_size": 42.0}}}, {"quantity": "the adsorption energy, in eV", "methods_and_checks": [{"for": ["Al(CH₃)₃(g) → Al(CH₃)₂* + CH₃*", "B(CH₃)₃(g) → B(CH₃)₂* + CH₃*", "BH₃(g) → BH₂* + H*", "C₃H₈(g) → CH(CH₃)₂* + H*", "GeH₄(g) → GeH₃* + H*", "H₂O(g) → OH* + H*", "NH₃(g) → NH₂* + H*", "PH₃(g) → PH₂* + H*", "SiCl₃CH₃(g) → SiCl₂CH₃* + Cl*", "SiCl₄(g) → SiCl₃* + Cl*", "SiF₄(g) → SiF₃* + F*", "SiHCl₃(g) → SiCl₃* + H*", "SiHCl₃(g) → SiHCl₂* + Cl*", "SiH₂Cl₂(g) → SiHCl₂* + H*", "SiH₂Cl₂(g) → SiH₂Cl* + Cl*", "SiH₃CH₃(g) → SiH₂CH₃* + H*", "SiH₃Cl(g) → SiH₃* + Cl*", "SiH₄(g) → SiH₃* + H*", "Si₂H₆(g) → SiH₃* + SiH₃*"], "about": "Plane-wave PAW DFT on slabs in the DFT code, with no zero-point terms. A learned potential proposed the structures, r²SCAN+rVV10 converged them, and any other method is a single point on those. This sort of step missed our check against measurements. Against 3 measured activation energies of hydrides' and HCl's sticking on Si(001) and Ge(001), with zero-point terms added and the lowest of our mechanisms for each, r²SCAN+rVV10 was off by 0.33 eV on average (98% of their mean size), and too low in each. On the same structures the error was 0.26 eV (77%) in HSE06-D3(BJ), 0.21 eV (62%) in rev-vdW-DF2, 0.19 eV (57%) in RPBE. An apparent activation energy of sticking is only a rough measure of the saddle's energy from the gas. RPBE has no dispersion term, so can put a state that dispersion binds, as it does a large adsorbed molecule, far too high. The methods' agreement is therefore also counted without it."}, {"for": ["CH₃Cl(g) → CH₃* + Cl*"], "about": "Plane-wave PAW DFT on slabs in the DFT code, with no zero-point terms. A learned potential proposed the structures, r²SCAN+rVV10 converged them, and any other method is a single point on those. This sort of step missed our check against measurements. Against 3 measured activation energies of hydrides' and HCl's sticking on Si(001) and Ge(001), with zero-point terms added and the lowest of our mechanisms for each, r²SCAN+rVV10 was off by 0.33 eV on average (98% of their mean size), and too low in each. On the same structures the error was 0.26 eV (77%) in HSE06-D3(BJ), 0.21 eV (62%) in rev-vdW-DF2, 0.19 eV (57%) in RPBE. An apparent activation energy of sticking is only a rough measure of the saddle's energy from the gas. RPBE has no dispersion term, so can put a state that dispersion binds, as it does a large adsorbed molecule, far too high. The methods' agreement is therefore also counted without it. A value “on a cluster” is a hybrid's on the slab, corrected to the named method on a cluster that is cut from it, and so isn't independent of that hybrid's."}], "members": [{"member": "Al(CH₃)₃(g) → Al(CH₃)₂* + CH₃*", "note": "Its own record lists a doubt. A deeper minimum, in which a bond had already parted, isn't counted.", "r²SCAN+rVV10": -0.45, "HSE06-D3(BJ)": -0.61, "rev-vdW-DF2": -0.45, "RPBE": 0.21, "ωB97M-V": -0.54}, {"member": "B(CH₃)₃(g) → B(CH₃)₂* + CH₃*", "r²SCAN+rVV10": -0.49, "HSE06-D3(BJ)": -0.57, "rev-vdW-DF2": -0.45, "RPBE": 0.28, "ωB97M-V": -0.61}, {"member": "BH₃(g) → BH₂* + H*", "note": "Its own record lists a doubt.", "r²SCAN+rVV10": -1.18, "HSE06-D3(BJ)": -1.22, "rev-vdW-DF2": -1.1, "RPBE": -0.77, "ωB97M-V": -1.0}, {"member": "CH₃Cl(g) → CH₃* + Cl*", "r²SCAN+rVV10": -0.84, "HSE06-D3(BJ)": -0.89, "rev-vdW-DF2": -0.74, "RPBE": -0.17, "ωB97M-V on a cluster": -0.87}, {"member": "C₃H₈(g) → CH(CH₃)₂* + H*", "r²SCAN+rVV10": -0.42, "HSE06-D3(BJ)": -0.48, "rev-vdW-DF2": -0.39, "RPBE": 0.16, "ωB97M-V": -0.45}, {"member": "GeH₄(g) → GeH₃* + H*", "note": "Its reaction energy is for the product in which GeH₃ goes to the Si atom and H to the C atom, and its other values are for a path on which GeH₃ goes to the C atom and H to the Si atom.", "r²SCAN+rVV10": -0.5, "HSE06-D3(BJ)": -0.6, "rev-vdW-DF2": -0.44, "RPBE": -0.03, "ωB97M-V": -0.5}, {"member": "H₂O(g) → OH* + H*", "r²SCAN+rVV10": -1.31, "HSE06-D3(BJ)": -1.29, "rev-vdW-DF2": -1.12, "RPBE": -0.68, "ωB97M-V": -1.33}, {"member": "NH₃(g) → NH₂* + H*", "r²SCAN+rVV10": -1.87, "HSE06-D3(BJ)": -1.9, "rev-vdW-DF2": -1.68, "RPBE": -1.2, "ωB97M-V": -1.9}, {"member": "PH₃(g) → PH₂* + H*", "r²SCAN+rVV10": -1.09, "HSE06-D3(BJ)": -1.23, "rev-vdW-DF2": -0.96, "RPBE": -0.48, "ωB97M-V": -1.06}, {"member": "SiCl₃CH₃(g) → SiCl₂CH₃* + Cl*", "r²SCAN+rVV10": -0.73, "HSE06-D3(BJ)": -0.91, "rev-vdW-DF2": -0.68, "RPBE": 0.15, "ωB97M-V": -0.85}, {"member": "SiCl₄(g) → SiCl₃* + Cl*", "r²SCAN+rVV10": -0.53, "HSE06-D3(BJ)": -0.7, "rev-vdW-DF2": -0.49, "RPBE": 0.26, "ωB97M-V": -0.65}, {"member": "SiF₄(g) → SiF₃* + F*", "r²SCAN+rVV10": -0.37, "HSE06-D3(BJ)": -0.38, "rev-vdW-DF2": -0.28, "RPBE": 0.16, "ωB97M-V": -0.41}, {"member": "SiHCl₃(g) → SiCl₃* + H*", "r²SCAN+rVV10": -0.63, "HSE06-D3(BJ)": -0.81, "rev-vdW-DF2": -0.58, "RPBE": 0.17, "ωB97M-V": -0.75}, {"member": "SiHCl₃(g) → SiHCl₂* + Cl*", "r²SCAN+rVV10": -0.63, "HSE06-D3(BJ)": -0.81, "rev-vdW-DF2": -0.58, "RPBE": 0.17, "ωB97M-V": -0.75}, {"member": "SiH₂Cl₂(g) → SiHCl₂* + H*", "note": "Its reaction energy is for the product in which SiHCl₂ goes to the Si atom and H to the C atom, and its other values are for a path on which SiHCl₂ goes to the C atom and H to the Si atom.", "r²SCAN+rVV10": -0.66, "HSE06-D3(BJ)": -0.83, "rev-vdW-DF2": -0.61, "RPBE": 0.13, "ωB97M-V": -0.78}, {"member": "SiH₂Cl₂(g) → SiH₂Cl* + Cl*", "r²SCAN+rVV10": -0.66, "HSE06-D3(BJ)": -0.82, "rev-vdW-DF2": -0.61, "RPBE": 0.13, "ωB97M-V": -0.78}, {"member": "SiH₃CH₃(g) → SiH₂CH₃* + H*", "note": "Its reaction energy is for the product in which SiH₂CH₃ goes to the Si atom and H to the C atom, and its other values are for a path on which SiH₂CH₃ goes to the C atom and H to the Si atom.", "r²SCAN+rVV10": -0.67, "HSE06-D3(BJ)": -0.78, "rev-vdW-DF2": -0.6, "RPBE": -0.05, "ωB97M-V": -0.69}, {"member": "SiH₃Cl(g) → SiH₃* + Cl*", "r²SCAN+rVV10": -0.73, "HSE06-D3(BJ)": -0.9, "rev-vdW-DF2": -0.68, "RPBE": 0.02, "ωB97M-V": -0.85}, {"member": "SiH₄(g) → SiH₃* + H*", "note": "Its reaction energy is for the product in which SiH₃ goes to the Si atom and H to the C atom, and its other values are for a path on which SiH₃ goes to the C atom and H to the Si atom.", "r²SCAN+rVV10": -0.47, "HSE06-D3(BJ)": -0.57, "rev-vdW-DF2": -0.42, "RPBE": 0.01, "ωB97M-V": -0.49}, {"member": "Si₂H₆(g) → SiH₃* + SiH₃*", "r²SCAN+rVV10": -0.7, "HSE06-D3(BJ)": -0.9, "rev-vdW-DF2": -0.65, "RPBE": 0.05, "ωB97M-V": -0.78}], "agreement": {"margin": 0.03, "all methods but RPBE and ωB97M-V on a cluster": {"on_each_member's_sign": {"agree": 20, "disagree": 0}, "on_each_pair's_order": {"agree": 158, "disagree": 5, "too_close_to_tell": 27}}, "all methods": {"on_each_member's_sign": {"agree": 6, "disagree": 11, "too_close_to_tell": 3}, "on_each_pair's_order": {"agree": 118, "disagree": 37, "too_close_to_tell": 35}}, "HSE06-D3(BJ) against r²SCAN+rVV10": {"on_each_member's_sign": {"agree": 20, "disagree": 0}, "on_each_pair's_order": {"agree": 164, "disagree": 1, "too_close_to_tell": 25}, "mean_difference": -0.113, "mean_absolute_difference_as_percent_of_the_mean_size": 15.5, "mean_absolute_difference_in_changes_between_members_as_percent_of_their_mean_size": 20.7}, "rev-vdW-DF2 against r²SCAN+rVV10": {"on_each_member's_sign": {"agree": 20, "disagree": 0}, "on_each_pair's_order": {"agree": 166, "disagree": 0, "too_close_to_tell": 24}, "mean_difference": 0.071, "mean_absolute_difference_as_percent_of_the_mean_size": 9.5, "mean_absolute_difference_in_changes_between_members_as_percent_of_their_mean_size": 13.3}, "ωB97M-V against r²SCAN+rVV10": {"on_each_member's_sign": {"agree": 19, "disagree": 0}, "on_each_pair's_order": {"agree": 145, "disagree": 4, "too_close_to_tell": 22}, "mean_difference": -0.0568, "mean_absolute_difference_as_percent_of_the_mean_size": 10.6, "mean_absolute_difference_in_changes_between_members_as_percent_of_their_mean_size": 20.9}, "RPBE against r²SCAN+rVV10": {"on_each_member's_sign": {"agree": 6, "disagree": 11, "too_close_to_tell": 3}, "on_each_pair's_order": {"agree": 130, "disagree": 24, "too_close_to_tell": 36}, "mean_difference": 0.673, "mean_absolute_difference_as_percent_of_the_mean_size": 90.1, "mean_absolute_difference_in_changes_between_members_as_percent_of_their_mean_size": 40.6}}}, {"quantity": "the reaction energy, in eV", "methods_and_checks": [{"for": ["Al(CH₃)₃(g) → Al(CH₃)₂* + CH₃*", "AlCl₃(g) → AlCl₂* + Cl*", "B(CH₃)₃(g) → B(CH₃)₂* + CH₃*", "BH₃(g) → BH₂* + H*", "C₃H₈(g) → CH(CH₃)₂* + H*", "GeH₄(g) → GeH₃* + H*", "H₂O(g) → OH* + H*", "NH₃(g) → NH₂* + H*", "PH₃(g) → PH₂* + H*", "SiCl₃CH₃(g) → SiCl₂CH₃* + Cl*", "SiCl₄(g) → SiCl₃* + Cl*", "SiF₄(g) → SiF₃* + F*", "SiHCl₃(g) → SiCl₃* + H*", "SiHCl₃(g) → SiHCl₂* + Cl*", "SiH₂Cl₂(g) → SiHCl₂* + H*", "SiH₂Cl₂(g) → SiH₂Cl* + Cl*", "SiH₃CH₃(g) → SiH₂CH₃* + H*", "SiH₃Cl(g) → SiH₃* + Cl*", "SiH₄(g) → SiH₃* + H*", "Si₂H₆(g) → SiH₃* + SiH₃*"], "about": "Plane-wave PAW DFT on slabs in the DFT code, with no zero-point terms. A learned potential proposed the structures, r²SCAN+rVV10 converged them, and any other method is a single point on those. This sort of step missed our check against measurements. Against 3 measured activation energies of hydrides' and HCl's sticking on Si(001) and Ge(001), with zero-point terms added and the lowest of our mechanisms for each, r²SCAN+rVV10 was off by 0.33 eV on average (98% of their mean size), and too low in each. On the same structures the error was 0.26 eV (77%) in HSE06-D3(BJ), 0.21 eV (62%) in rev-vdW-DF2, 0.19 eV (57%) in RPBE. An apparent activation energy of sticking is only a rough measure of the saddle's energy from the gas. RPBE has no dispersion term, so can put a state that dispersion binds, as it does a large adsorbed molecule, far too high. The methods' agreement is therefore also counted without it."}, {"for": ["CH₃Cl(g) → CH₃* + Cl*"], "about": "Plane-wave PAW DFT on slabs in the DFT code, with no zero-point terms. A learned potential proposed the structures, r²SCAN+rVV10 converged them, and any other method is a single point on those. This sort of step missed our check against measurements. Against 3 measured activation energies of hydrides' and HCl's sticking on Si(001) and Ge(001), with zero-point terms added and the lowest of our mechanisms for each, r²SCAN+rVV10 was off by 0.33 eV on average (98% of their mean size), and too low in each. On the same structures the error was 0.26 eV (77%) in HSE06-D3(BJ), 0.21 eV (62%) in rev-vdW-DF2, 0.19 eV (57%) in RPBE. An apparent activation energy of sticking is only a rough measure of the saddle's energy from the gas. RPBE has no dispersion term, so can put a state that dispersion binds, as it does a large adsorbed molecule, far too high. The methods' agreement is therefore also counted without it. A value “on a cluster” is a hybrid's on the slab, corrected to the named method on a cluster that is cut from it, and so isn't independent of that hybrid's."}], "members": [{"member": "Al(CH₃)₃(g) → Al(CH₃)₂* + CH₃*", "note": "Its own record lists a doubt. A deeper minimum, in which a bond had already parted, isn't counted.", "r²SCAN+rVV10": -3.49, "HSE06-D3(BJ)": -3.74, "rev-vdW-DF2": -3.27, "RPBE": -2.1, "ωB97M-V": -3.66}, {"member": "AlCl₃(g) → AlCl₂* + Cl*", "note": "Its value was withheld."}, {"member": "B(CH₃)₃(g) → B(CH₃)₂* + CH₃*", "r²SCAN+rVV10": -2.49, "HSE06-D3(BJ)": -2.66, "rev-vdW-DF2": -2.33, "RPBE": -1.14, "ωB97M-V": -2.69}, {"member": "BH₃(g) → BH₂* + H*", "note": "Its own record lists a doubt.", "r²SCAN+rVV10": -3.23, "HSE06-D3(BJ)": -3.33, "rev-vdW-DF2": -3.09, "RPBE": -2.51, "ωB97M-V": -3.28}, {"member": "CH₃Cl(g) → CH₃* + Cl*", "r²SCAN+rVV10": -3.74, "HSE06-D3(BJ)": -3.87, "rev-vdW-DF2": -3.53, "RPBE": -2.68, "ωB97M-V on a cluster": -3.89}, {"member": "C₃H₈(g) → CH(CH₃)₂* + H*", "r²SCAN+rVV10": -2.71, "HSE06-D3(BJ)": -2.83, "rev-vdW-DF2": -2.57, "RPBE": -1.75, "ωB97M-V": -2.87}, {"member": "GeH₄(g) → GeH₃* + H*", "note": "Its reaction energy is for the product in which GeH₃ goes to the Si atom and H to the C atom, and its other values are for a path on which GeH₃ goes to the C atom and H to the Si atom.", "r²SCAN+rVV10": -3.06, "HSE06-D3(BJ)": -3.26, "rev-vdW-DF2": -2.91, "RPBE": -2.42, "ωB97M-V": -3.14}, {"member": "H₂O(g) → OH* + H*", "r²SCAN+rVV10": -4.03, "HSE06-D3(BJ)": -3.96, "rev-vdW-DF2": -3.75, "RPBE": -3.31, "ωB97M-V": -4.07}, {"member": "NH₃(g) → NH₂* + H*", "r²SCAN+rVV10": -3.56, "HSE06-D3(BJ)": -3.56, "rev-vdW-DF2": -3.33, "RPBE": -2.83, "ωB97M-V": -3.64}, {"member": "PH₃(g) → PH₂* + H*", "r²SCAN+rVV10": -3.18, "HSE06-D3(BJ)": -3.35, "rev-vdW-DF2": -3.0, "RPBE": -2.49, "ωB97M-V": -3.23}, {"member": "SiCl₃CH₃(g) → SiCl₂CH₃* + Cl*", "r²SCAN+rVV10": -1.96, "HSE06-D3(BJ)": -2.32, "rev-vdW-DF2": -1.87, "RPBE": -0.48, "ωB97M-V": -2.23}, {"member": "SiCl₄(g) → SiCl₃* + Cl*", "note": "Its value was withheld."}, {"member": "SiF₄(g) → SiF₃* + F*", "r²SCAN+rVV10": -2.65, "HSE06-D3(BJ)": -2.71, "rev-vdW-DF2": -2.4, "RPBE": -1.53, "ωB97M-V": -2.76}, {"member": "SiHCl₃(g) → SiCl₃* + H*", "r²SCAN+rVV10": -2.89, "HSE06-D3(BJ)": -3.18, "rev-vdW-DF2": -2.79, "RPBE": -2.02, "ωB97M-V": -2.98}, {"member": "SiHCl₃(g) → SiHCl₂* + Cl*", "r²SCAN+rVV10": -2.61, "HSE06-D3(BJ)": -2.96, "rev-vdW-DF2": -2.47, "RPBE": -1.23, "ωB97M-V": -2.84}, {"member": "SiH₂Cl₂(g) → SiHCl₂* + H*", "note": "Its reaction energy is for the product in which SiHCl₂ goes to the Si atom and H to the C atom, and its other values are for a path on which SiHCl₂ goes to the C atom and H to the Si atom.", "r²SCAN+rVV10": -2.96, "HSE06-D3(BJ)": -3.23, "rev-vdW-DF2": -2.84, "RPBE": -2.17, "ωB97M-V": -3.03}, {"member": "SiH₂Cl₂(g) → SiH₂Cl* + Cl*", "r²SCAN+rVV10": -2.78, "HSE06-D3(BJ)": -3.1, "rev-vdW-DF2": -2.62, "RPBE": -1.55, "ωB97M-V": -2.99}, {"member": "SiH₃CH₃(g) → SiH₂CH₃* + H*", "note": "Its reaction energy is for the product in which SiH₂CH₃ goes to the Si atom and H to the C atom, and its other values are for a path on which SiH₂CH₃ goes to the C atom and H to the Si atom.", "r²SCAN+rVV10": -2.91, "HSE06-D3(BJ)": -3.13, "rev-vdW-DF2": -2.78, "RPBE": -2.21, "ωB97M-V": -2.97}, {"member": "SiH₃Cl(g) → SiH₃* + Cl*", "r²SCAN+rVV10": -2.81, "HSE06-D3(BJ)": -3.08, "rev-vdW-DF2": -2.64, "RPBE": -1.71, "ωB97M-V": -2.99}, {"member": "SiH₄(g) → SiH₃* + H*", "note": "Its reaction energy is for the product in which SiH₃ goes to the Si atom and H to the C atom, and its other values are for a path on which SiH₃ goes to the C atom and H to the Si atom.", "r²SCAN+rVV10": -2.89, "HSE06-D3(BJ)": -3.1, "rev-vdW-DF2": -2.75, "RPBE": -2.28, "ωB97M-V": -2.94}, {"member": "Si₂H₆(g) → SiH₃* + SiH₃*", "r²SCAN+rVV10": -2.59, "HSE06-D3(BJ)": -2.95, "rev-vdW-DF2": -2.47, "RPBE": -1.43, "ωB97M-V": -2.83}], "agreement": {"margin": 0.03, "all methods but RPBE and ωB97M-V on a cluster": {"on_each_member's_sign": {"agree": 19, "disagree": 0}, "on_each_pair's_order": {"agree": 153, "disagree": 7, "too_close_to_tell": 11}}, "all methods": {"on_each_member's_sign": {"agree": 19, "disagree": 0}, "on_each_pair's_order": {"agree": 141, "disagree": 20, "too_close_to_tell": 10}}, "HSE06-D3(BJ) against r²SCAN+rVV10": {"on_each_member's_sign": {"agree": 19, "disagree": 0}, "on_each_pair's_order": {"agree": 156, "disagree": 5, "too_close_to_tell": 10}, "mean_difference": -0.199, "mean_absolute_difference_as_percent_of_the_mean_size": 6.9, "mean_absolute_difference_in_changes_between_members_as_percent_of_their_mean_size": 25.7}, "rev-vdW-DF2 against r²SCAN+rVV10": {"on_each_member's_sign": {"agree": 19, "disagree": 0}, "on_each_pair's_order": {"agree": 164, "disagree": 2, "too_close_to_tell": 5}, "mean_difference": 0.165, "mean_absolute_difference_as_percent_of_the_mean_size": 5.5, "mean_absolute_difference_in_changes_between_members_as_percent_of_their_mean_size": 10.7}, "ωB97M-V against r²SCAN+rVV10": {"on_each_member's_sign": {"agree": 18, "disagree": 0}, "on_each_pair's_order": {"agree": 138, "disagree": 4, "too_close_to_tell": 11}, "mean_difference": -0.13, "mean_absolute_difference_as_percent_of_the_mean_size": 4.4, "mean_absolute_difference_in_changes_between_members_as_percent_of_their_mean_size": 17.4}, "RPBE against r²SCAN+rVV10": {"on_each_member's_sign": {"agree": 19, "disagree": 0}, "on_each_pair's_order": {"agree": 153, "disagree": 11, "too_close_to_tell": 7}, "mean_difference": 0.984, "mean_absolute_difference_as_percent_of_the_mean_size": 33.1, "mean_absolute_difference_in_changes_between_members_as_percent_of_their_mean_size": 61.9}}}]}